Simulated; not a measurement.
{"material": "amorphous Hf₀.₈Ge₀.₂O₂ on Si", "family": "amorphous insulators on silicon, germanium and other cubic channels", "design": {"channel": "Si", "host": "Hf", "guest": "Ge", "share": 0.2, "nitrogen": 0}, "what": "one cell of amorphous Hf₀.₈Ge₀.₂O₂", "formula": "Hf28Ge7O70", "method": "Quenched from the melt with the learned potential PET-MAD, which also gave the vibrations, and relaxed with its cell in r²SCAN (our DFT code). The gap with vibrations is from one snapshot, so its difference from the gap at rest is noisy. A gap is at Γ. It passes over one filled level for every 20 anions, and up to as many empty ones that are spread over fewer than ten atoms. The optical permittivity is from r²SCAN in VASP.", "check_against_measurements": {"summary": "This method failed its check, against internal photoemission from one group on 12 channels and photoemission from seven groups on silicon. Between channels, a change in the insulator's conduction edge over the channel's valence edge was 0.68 eV off (root mean square), where 0.5 was allowed and predicting no change gives 0.70. A change of insulator was 0.69 eV off for electrons, against 0.64, and 0.87 for holes, against 0.92. Without silica, both were about twice as far off as predicting no change. Against internal photoemission, the conduction edges of insulators other than silica lay 0.5 eV too low on silicon, on average, and 0.5 eV too high on germanium. Barriers for holes were 0.7 eV too high on average, and Al₂O₃'s and HfO₂'s on silicon 0.9 to 2.3 eV too high. Nine of the alloy channels weren't compared, SiGe among them. The channel's gap, which the barrier for electrons subtracts, is unchecked, as are the density, the permittivity and the bonds.", "properties": {}}, "caveats": ["By our own rule, a cell is partly crystallised if its cations' strongest Bragg peak is over half a perfect crystal's. Glassy ones have 0.15 to 0.4 of it, and some lie between.", "The hybrid's gaps of these glasses can miss those of real films by about 2 eV either way. Silica's is 9.9 eV against a measured 8.9 (Afanas'ev and Stesmans, 2000)."], "quench_ps": 13.8, "partly_crystallised": false, "density_g_cm3": 7.823, "optical_permittivity_zz": 3.825, "gap_ev": {"r2scan": 4.349, "hse06": 5.474, "dielectric_dependent_pbe0": 6.341, "dielectric_dependent_pbe0_with_vibrations": 6.066}, "cations": {"Ge": {"anions_around": 4.429, "median_bond_angstrom": 1.798}, "Hf": {"anions_around": 6.429, "median_bond_angstrom": 2.111}}, "largest_force_left_ev_angstrom": 0.044, "structure_from_learned_potential": {"lattice_angstrom": [[11.257, 0.0, 0.0], [0.0, 11.257, 0.0], [0.0, 0.0, 11.257]], "sites_fractional": [["O", 0.1511, 0.6136, 0.2264], ["O", 0.9044, 0.826, 0.5838], ["O", 0.918, 0.4681, 0.3315], ["O", 0.1891, 0.8449, 0.9756], ["O", 0.0051, 0.0633, 0.6046], ["O", 0.2393, 0.2073, 0.691], ["Hf", 0.6654, 0.5642, 0.8155], ["Hf", 0.6258, 0.0916, 0.3625], ["Hf", 0.5439, 0.6006, 0.1281], ["Hf", 0.0651, 0.2731, 0.0314], ["Hf", 0.1978, 0.7463, 0.3601], ["Ge", 0.8054, 0.5707, 0.289], ["Hf", 0.8558, 0.1526, 0.5422], ["O", 0.2463, 0.4534, 0.7517], ["O", 0.9304, 0.2619, 0.4215], ["O", 0.4972, 0.541, 0.8094], ["Hf", 0.4064, 0.8689, 0.5153], ["O", 0.2222, 0.8992, 0.4689], ["O", 0.6663, 0.9752, 0.2374], ["Hf", 0.8685, 0.2946, 0.2576], ["O", 0.3063, 0.3635, 0.3867], ["O", 0.0575, 0.4431, 0.9402], ["Hf", 0.2863, 0.1989, 0.3102], ["Ge", 0.4843, 0.9797, 0.9926], ["O", 0.8541, 0.6956, 0.9132], ["O", 0.4913, 0.9681, 0.3878], ["O", 0.1894, 0.0656, 0.2641], ["O", 0.8109, 0.1218, 0.72], ["O", 0.5543, 0.9133, 0.6096], ["O", 0.4351, 0.5048, 0.2545], ["Hf", 0.8632, 0.9763, 0.2094], ["Hf", 0.9395, 0.4404, 0.522], ["O", 0.5935, 0.9433, 0.8612], ["Hf", 0.229, 0.6858, 0.0708], ["O", 0.0477, 0.8256, 0.7965], ["O", 0.8577, 0.9323, 0.8793], ["O", 0.8514, 0.6162, 0.151], ["O", 0.3912, 0.7623, 0.3606], ["Hf", 0.5034, 0.858, 0.2313], ["O", 0.8085, 0.463, 0.8791], ["O", 0.9521, 0.5647, 0.6513], ["O", 0.6841, 0.2561, 0.9124], ["O", 0.4052, 0.7069, 0.1153], ["Hf", 0.8097, 0.296, 0.8034], ["O", 0.8179, 0.8535, 0.0871], ["O", 0.5276, 0.3632, 0.084], ["O", 0.2621, 0.5827, 0.4087], ["Ge", 0.9115, 0.7832, 0.4356], ["O", 0.6667, 0.4015, 0.7028], ["O", 0.165, 0.1188, 0.0058], ["Ge", 0.5445, 0.2499, 0.9734], ["O", 0.7972, 0.6876, 0.392], ["O", 0.0514, 0.6635, 0.0198], ["Hf", 0.9836, 0.8206, 0.9723], ["O", 0.8862, 0.3156, 0.638], ["O", 0.3865, 0.9616, 0.1281], ["O", 0.2131, 0.7249, 0.6715], ["O", 0.256, 0.6267, 0.8889], ["O", 0.9529, 0.8806, 0.3256], ["O", 0.383, 0.4822, 0.5876], ["Hf", 0.2598, 0.3489, 0.5764], ["O", 0.4353, 0.2382, 0.8661], ["O", 0.469, 0.1957, 0.2987], ["O", 0.0487, 0.7013, 0.4603], ["O", 0.0156, 0.9467, 0.0981], ["O", 0.111, 0.4059, 0.5301], ["Hf", 0.2416, 0.8607, 0.8018], ["Hf", 0.9158, 0.5439, 0.0063], ["Hf", 0.5519, 0.354, 0.2646], ["Hf", 0.7164, 0.817, 0.9482], ["O", 0.2523, 0.1712, 0.4803], ["O", 0.358, 0.9969, 0.8973], ["Ge", 0.547, 0.8467, 0.7456], ["Hf", 0.3563, 0.6042, 0.7249], ["O", 0.5433, 0.1132, 0.0477], ["Hf", 0.2769, 0.1603, 0.8591], ["O", 0.1766, 0.307, 0.1965], ["Hf", 0.2467, 0.4693, 0.2465], ["O", 0.6736, 0.2191, 0.5178], ["O", 0.7945, 0.0506, 0.4087], ["O", 0.2219, 0.3113, 0.9413], ["Ge", 0.2124, 0.4687, 0.9079], ["O", 0.2042, 0.8199, 0.2026], ["O", 0.9256, 0.373, 0.1042], ["Hf", 0.186, 0.049, 0.589], ["O", 0.5715, 0.861, 0.0559], ["O", 0.761, 0.4694, 0.4898], ["O", 0.6419, 0.6346, 0.9824], ["O", 0.6013, 0.7103, 0.2455], ["O", 0.6627, 0.7397, 0.7688], ["O", 0.3217, 0.955, 0.6578], ["Hf", 0.0311, 0.7152, 0.6515], ["O", 0.4123, 0.7799, 0.795], ["O", 0.1481, 0.0257, 0.7819], ["O", 0.6782, 0.4874, 0.2397], ["Hf", 0.1962, 0.9781, 0.1162], ["Hf", 0.9554, 0.0456, 0.7896], ["Ge", 0.6572, 0.3741, 0.5482], ["O", 0.2676, 0.5002, 0.0656], ["O", 0.9214, 0.1466, 0.1803], ["O", 0.543, 0.4152, 0.4438], ["O", 0.4466, 0.6966, 0.5731], ["O", 0.6964, 0.2443, 0.2715], ["O", 0.9586, 0.2041, 0.8859], ["Hf", 0.4315, 0.5729, 0.4417]]}, "structure_after_r2scan": {"lattice_angstrom": [[11.032, 0.115, -0.02], [0.115, 11.337, -0.459], [-0.02, -0.459, 11.265]], "sites_fractional": [["O", 0.1535, 0.6222, 0.2136], ["O", 0.9066, 0.8562, 0.5889], ["O", 0.8626, 0.4881, 0.3612], ["O", 0.1937, 0.8366, 0.9678], ["O", 0.0161, 0.0755, 0.5901], ["O", 0.2547, 0.207, 0.6936], ["Hf", 0.6871, 0.553, 0.7953], ["Hf", 0.6221, 0.0872, 0.3526], ["Hf", 0.5437, 0.5586, 0.1114], ["Hf", 0.0584, 0.2736, 0.0301], ["Hf", 0.1939, 0.7557, 0.3505], ["Ge", 0.7698, 0.5983, 0.2843], ["Hf", 0.8614, 0.1606, 0.5323], ["O", 0.2434, 0.4448, 0.7554], ["O", 0.907, 0.2803, 0.4143], ["O", 0.5131, 0.5474, 0.7686], ["Hf", 0.418, 0.8653, 0.5115], ["O", 0.2307, 0.9063, 0.4664], ["O", 0.6703, 0.9651, 0.2285], ["Hf", 0.8398, 0.3164, 0.2513], ["O", 0.3322, 0.3736, 0.3668], ["O", 0.0631, 0.4437, 0.9566], ["Hf", 0.2735, 0.2063, 0.31], ["Ge", 0.4902, 0.9739, 0.0001], ["O", 0.8486, 0.6919, 0.9101], ["O", 0.5039, 0.9544, 0.3868], ["O", 0.1881, 0.0676, 0.2578], ["O", 0.8113, 0.1151, 0.7037], ["O", 0.568, 0.8944, 0.6112], ["O", 0.4369, 0.5128, 0.259], ["Hf", 0.8726, 0.986, 0.2116], ["Hf", 0.9182, 0.447, 0.5322], ["O", 0.5885, 0.9485, 0.8611], ["Hf", 0.2378, 0.6877, 0.0685], ["O", 0.0428, 0.8461, 0.7927], ["O", 0.8541, 0.9404, 0.8789], ["O", 0.8596, 0.6179, 0.1629], ["O", 0.3952, 0.752, 0.3562], ["Hf", 0.5159, 0.8351, 0.2232], ["O", 0.8322, 0.4528, 0.8608], ["O", 0.9533, 0.5839, 0.6536], ["O", 0.7018, 0.2554, 0.9442], ["O", 0.4218, 0.6969, 0.1126], ["Hf", 0.8049, 0.281, 0.807], ["O", 0.8313, 0.8563, 0.0824], ["O", 0.5118, 0.3568, 0.0946], ["O", 0.2463, 0.5887, 0.4024], ["Ge", 0.9068, 0.8065, 0.436], ["O", 0.6455, 0.3534, 0.7292], ["O", 0.1703, 0.1227, 0.0103], ["Ge", 0.5545, 0.2392, 0.9854], ["O", 0.783, 0.7177, 0.4001], ["O", 0.0519, 0.6678, 0.0145], ["Hf", 0.9891, 0.8236, 0.9709], ["O", 0.8832, 0.3161, 0.6407], ["O", 0.4004, 0.9518, 0.1352], ["O", 0.2106, 0.7258, 0.6769], ["O", 0.2672, 0.6143, 0.8927], ["O", 0.9655, 0.8834, 0.3229], ["O", 0.3609, 0.4826, 0.5801], ["Hf", 0.2446, 0.3515, 0.5904], ["O", 0.4485, 0.2213, 0.8724], ["O", 0.4572, 0.1823, 0.3021], ["O", 0.0447, 0.718, 0.457], ["O", 0.0263, 0.9524, 0.098], ["O", 0.0967, 0.4086, 0.531], ["Hf", 0.2437, 0.871, 0.7973], ["Hf", 0.9121, 0.5485, 0.0071], ["Hf", 0.5283, 0.3471, 0.2812], ["Hf", 0.7269, 0.8319, 0.9378], ["O", 0.2394, 0.1876, 0.4783], ["O", 0.3512, 0.9943, 0.9166], ["Ge", 0.5482, 0.8386, 0.7456], ["Hf", 0.3547, 0.6035, 0.727], ["O", 0.5492, 0.1089, 0.0585], ["Hf", 0.2841, 0.157, 0.8602], ["O", 0.1677, 0.3153, 0.1968], ["Hf", 0.2463, 0.4747, 0.2392], ["O", 0.671, 0.22, 0.5128], ["O", 0.8014, 0.0526, 0.3937], ["O", 0.2234, 0.3073, 0.9407], ["Ge", 0.218, 0.4618, 0.9134], ["O", 0.2146, 0.8273, 0.1973], ["O", 0.9177, 0.3783, 0.1046], ["Hf", 0.1966, 0.0576, 0.5857], ["O", 0.578, 0.8469, 0.0442], ["O", 0.7368, 0.4966, 0.5945], ["O", 0.6456, 0.5686, 0.9718], ["O", 0.6251, 0.6832, 0.2286], ["O", 0.6652, 0.7358, 0.7774], ["O", 0.3331, 0.9574, 0.6602], ["Hf", 0.0304, 0.7288, 0.6421], ["O", 0.4115, 0.7807, 0.7985], ["O", 0.1506, 0.0321, 0.7731], ["O", 0.6767, 0.4673, 0.2298], ["Hf", 0.211, 0.9804, 0.1046], ["Hf", 0.9542, 0.0317, 0.7714], ["Ge", 0.6456, 0.3689, 0.5741], ["O", 0.2887, 0.4989, 0.064], ["O", 0.9062, 0.1574, 0.1822], ["O", 0.5549, 0.4228, 0.4546], ["O", 0.4365, 0.6971, 0.5737], ["O", 0.6773, 0.2393, 0.2698], ["O", 0.962, 0.1927, 0.8793], ["Hf", 0.418, 0.5694, 0.443]]}, "run_times": ["r²SCAN and HSE06 on the channel's crystal in our DFT code (8 atoms): 26 s on 16 vCPUs (Intel Xeon).", "melt, quench and vibrations of the glass with PET-MAD, 6 runs (105 atoms): 1,122 to 1,193 s each on 4 vCPUs (Intel Xeon).", "r²SCAN relaxation of the glass in our DFT code, 6 runs (105 atoms): 299 to 1,637 s each on 16 vCPUs (Intel Xeon).", "levels of the glass in our DFT code, once with HSE06 and twice with dielectric-dependent PBE0, 6 runs (105 atoms): 559 to 3,301 s each on 16 vCPUs (Intel Xeon).", "melt and quench of the insulator on the channel with PET-MAD, 10 runs (224 atoms): 444 to 1,572 s each on 16 vCPUs (AMD EPYC, Intel Xeon).", "r²SCAN relaxation of the stack in our DFT code, 10 runs (224 atoms): 157 to 998 s each on 16 vCPUs (AMD EPYC, Intel Xeon)."]}